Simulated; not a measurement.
{"formula": "BaVS3", "space_group": "Cc", "property": "vacancy", "of": {"defect": "Ba vacancy", "charge": 0}, "method": {"name": "r²SCAN supercell, relaxed in a fixed cell", "program": "dft", "known_error": "In 25 pure metals the vacancy's energy was 0.3 eV from the measured one on average and up to 1.1 eV off, and five vacancies other than O's in compounds with a gap were 0.2 to 1.1 eV too low; no alloy or metallic compound was checked, and of magnetic compounds only two oxides, whose O vacancies were 0.3 and 0.9 eV too high."}, "notes": ["It is in a ferromagnetic supercell of 60 atoms that repeats every 11.8 Å.", "In the compound the chemical potential of Ba is at most its element's, and wherever it is lower, the vacancy costs less by as much.", "Only the neutral defect was calculated, though in a crystal with a gap a charged one may cost less.", "The remaining notes are on the crystal's structure and ground state.", "r²SCAN can choose the wrong magnetic order, or give one to a crystal that really has none."], "caution": "The crystal's structure or ground state is in some doubt; see the notes after the results.", "structure": {"cell": {"a": 6.882, "b": 11.819, "c": 5.922, "beta": 99.84}, "sites": [["Ba", "4a", 0, 0.1703, 0], ["V", "4a", 0.0161, 0.457, 0.6855], ["S", "4a", 0.017, 0.2975, 0.5146], ["S", "4a", 0.2461, 0.4381, 0.0302], ["S", "4a", 0.2834, 0.0593, 0.4337]], "relaxed_in": "r²SCAN", "starting_structure": "a calculated one from the Materials Project"}, "values": {"formation_energy_with_its_atom_put_in_its_element_eV": 6.23, "the_same_with_no_atom_moved_eV": 6.61, "element_as": "bcc Ba (space group Im-3m)", "change_of_net_moment_muB": -2.0}, "ground_state": {"method": "r²SCAN", "program": "dft", "energy_above_hull_meV_per_atom": 6, "magnetic_order": "ferromagnetic"}, "notes_on_the_results": {"notes": ["A magnetic order or a slight distortion makes its Ba atoms unlike, and this is the cheapest that was calculated.", "Relaxing moves the nearest atoms: 10 S by between 0.24 Å inwards and 0.22 Å outwards; 1 V by 0.01 Å outwards.", "The crystal's gap in r²SCAN is 0.73 eV, and the vacancy leaves 2.0 empty states in it, about 0.3 eV above the valence band.", "A learned potential (PET-OMat) gave DFT its first guesses, and found no other low minimum by pushing the atoms around this vacancy. Eight further starting structures for DFT had a new bond between two of the vacancy's anions. Those gave no clearly lower form. Also relaxed: another Ba from its first guess, at the same energy (its largest move is S's 0.25 Å); another Ba from a starting structure with bonded anions, 0.03 eV higher (its largest move is S's 0.25 Å).", "The remaining notes are on the crystal's structure and ground state.", "The crystal's relaxation began in space group C222_1 with 10 atoms in the primitive cell, and didn't keep that symmetry.", "Without a U, the gap in r²SCAN of a compound with moments on an open d shell can be several times too narrow."]}, "run_times": {"this_property": ["The learned potential PET-OMat, relaxations of a supercell with a vacancy (59 atoms, 2 defect positions): 31 s on 16 vCPUs (Intel Xeon).", "r²SCAN relaxation in a fixed cell, 11 runs (8 k-points, spin-polarised): from 44 s (60 atoms, 5 steps) to 4.3 min (59 atoms, 15 steps) on 16 vCPUs, summing to 34 min.", "r²SCAN single point, 8 runs (spin-polarised): from 13 s (20 atoms, 24 k-points) to 4.4 min (59 atoms, 36 k-points) on 16 vCPUs, summing to 15 min.", "Together these used 13 vCPU-hours.", "Its runs, timed or not, include those on the perfect crystal, but not any shared ones behind its element's energy."]}}